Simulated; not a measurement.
{"formula": "Ni9RuAl2", "space_group": "P4/mmm", "property": "magnetic ground state among collinear orders", "method": {"name": "r²SCAN", "program": "dft", "known_error": "On metals of V to Ni other than oxides and halides in our tests, it told rightly whether a magnet has a net moment or is an antiferromagnet in 82 of 96, made strong magnets' net moments 14% too large on average, and gave moments to 13 of 22 that have no magnetic order. Its competing phases and elements may have used any of our builds. Put on one zero, their energies agreed within 0.13 meV per atom in nine of ten, but about one magnetic run in fifty ended in another state."}, "notes": ["The moments are spins alone, and a site's is that within a sphere whose radius is about 0.4 of its atom's shortest bond.", "A label such as Ni1 counts that element's sites, in the structure's order.", "Moments that are too large can reverse the polarisation's sign, as they do in iron.", "In our tests r²SCAN made most magnetic metals' net moments too large, a few by over half. A weak moment can be several times too large, and even a large one may not be real."], "caution": "Some of these results are doubtful; see the notes after them.", "values": {"magnetic_order": "ferromagnetic", "kind_of_order_is_decided_in_this_method": true, "net_moment_μB_per_formula_unit": 5.87, "magnetisation_T": 0.51, "site_moments_μB": {"Ni1": 0.77, "Ni2": 0.29, "Ni3": 0.41, "Ni4": 0.66, "Ru": 1.62, "Al": -0.03}, "spin_polarisation_at_fermi_level_percent": -40, "list_of_orders": [{"order": "parallel spins", "energy_meV_per_magnetic_atom": 0}, {"order": "spins opposed in none of the Ni4–Ni4 pairs at 2.52 Å, none at 3.56 Å, none of the Ru–Ru pairs at 3.56 Å and all of the Ni4–Ni4 pairs at 7.01 Å", "energy_meV_per_magnetic_atom": 10.2}, {"order": "spins opposed in all of the Ru–Ru pairs at 3.56 Å (no moment on Ni and 0.4 to 0.8 μB on Ru)", "energy_meV_per_magnetic_atom": 61}]}, "structure": {"cell": {"a": 3.558, "c": 10.596}, "sites": [["Ni", "1a", 0, 0, 0], ["Ni", "2e", 0, 0.5, 0.5], ["Ni", "2g", 0, 0, 0.3347], ["Ni", "4i", 0, 0.5, 0.1691], ["Ru", "1c", 0.5, 0.5, 0], ["Al", "2h", 0.5, 0.5, 0.3369]], "relaxed_in": "r²SCAN", "starting_structure": "a calculated one, made by putting other elements into a structure from the Materials Project or the Crystallography Open Database and relaxing it with the learned potential PET-OMat"}, "ground_state": {"method": "r²SCAN", "program": "dft", "energy_above_hull_meV_per_atom": 36}, "notes_on_the_results": {"notes": ["By their coarse meshes of k-points, the list's energies can be several meV off.", "The polarisation is averaged over about 0.1 eV, and is negative since it favours the minority spin.", "This is the lowest state found from 17 collinear starts. The list's distances and energies, per magnetic atom, are from rougher runs with fewer k-points, on the structure relaxed from parallel spins. With the two compared states relaxed and with the full k-points, the best other state lies 10.2 meV per magnetic atom higher. The list leaves out further states, from +61 up. The atoms that count as magnetic here are 5/9 of the Ni and all of the Ru.", "The ground state leaves out spin–orbit coupling, which is strong on Ru, and can change or remove the moments, and with them the order and any gap."]}}